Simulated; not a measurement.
{"formula": "Ba3Si6O9N4", "space_group": "P3", "property": "spontaneous polarisation and its reversal", "method": {"name": "r²SCAN, by the Berry phase along a path from a relaxed non-polar structure, at 0 K", "program": "The DFT code, with our own scripts for that structure, the path, the branch and the barrier", "known_error": "The error of these figures isn't known, since our tests against measurement counted no such run."}, "notes": ["Of four far references that were found, DFT was given only the two that a learned potential, PET-OMat, chose after relaxing each itself. No value here is the potential's.", "The search can miss a real ferroelectric, as in our tests it did NaNO₂, which reverses by turning its groups.", "The remaining notes are on the crystal's structure and ground state.", "The gap in r²SCAN is typically 20 to 30% too narrow, by our tests."], "caution": "Some of these results are doubtful; see the notes after them.", "structure": {"cell": {"a": 7.256, "c": 6.796}, "sites": [["Ba", "1a", 0, 0, 0], ["Ba", "1b", "1/3", "2/3", 0.1277], ["Ba", "1c", "2/3", "1/3", 0.1891], ["Si", "3d", 0.0403, 0.7868, 0.4843], ["Si", "3d", 0.451, 0.0738, 0.6962], ["O", "3d", 0.0097, 0.7205, 0.257], ["O", "3d", 0.1188, 0.4107, 0.5447], ["O", "3d", 0.3924, 0.016, 0.9226], ["N", "1a", 0, 0, 0.5333], ["N", "3d", 0.4251, 0.2942, 0.6319]], "relaxed_in": "r²SCAN", "starting_structure": "a calculated one from the Materials Project"}, "values": {"spontaneous_polarisation_μC_per_cm2": null, "switching_barrier_upper_bound_meV_per_atom": null, "polar_well_depth_upper_bound_meV_per_atom": null, "ideal_switching_field_upper_bound_MV_per_cm": null}, "ground_state": {"method": "r²SCAN", "program": "dft", "energy_above_hull_meV_per_atom": 0, "magnetic_order": "none"}, "notes_on_the_results": {"notes": ["This run failed a check, so its figures are only in these notes, as calculated, and aren't given as values. The route that was found is so long and so high that it says little of the crystal's own polarisation.", "The polarisation came out as 5.9 μC/cm², along +c. The polarisation is the change from the reference, a non-polar structure halfway to the reversed crystal, on the one branch that the Berry phase follows over 11 points of a path from there to the crystal, which are interpolated and not relaxed. It is the charge that this route carries, and one that moves other atoms, or turns whole molecules, can give another size or the opposite sign.", "Relaxed with its symmetry held, the reference has space group P312, and came out 544 meV per atom above the crystal.", "With its own axes and origin, it has a = 7.806 Å and c = 6.703 Å, with Ba at 1a (0, 0, 0), Ba at 1c (1/3, 2/3, 0), Ba at 1e (2/3, 1/3, 0), Si at 6l (0.0048, 0.2803, 0.3878), O at 3k (0.7928, 0.2072, 0.5), O at 6l (0.3223, 0.0152, 0.1558), N at 1b (0, 0, 0.5) and N at 3k (0.2123, 0.7877, 0.5).", "From the reference to the crystal, the crystal's sites move along the polarisation by Ba1 −0.51, Ba2 +0.36, Ba3 +0.78, Si1 +0.15, Si2 +0.06, O1 +0.18, O2 −0.20, O3 +0.02, N1 −0.28 and N2 +0.39 Å, measured from the mean of the O atoms. The largest shift in any direction is 1.08 Å, of Si.", "Barrier to reversal: 544 meV per atom, since the reference is the top of the path. Another route could be easier.", "No switching field is given, since that needs a clear barrier, and a polarisation that is sizeable and grows steadily all along the path.", "The path has a gap at every point that was calculated, and the reference's is 2.89 eV.", "Another reference, in space group P-1, lies 355 meV per atom above the crystal, so the polar well is at most that deep. It gives no polarisation, since on the way to it the gap closes, or falls under 0.15 eV, in r²SCAN (whose gaps are usually too narrow).", "The search found only far references, which take a large shear, or a shift of over 1.2 Å for some atom or 0.56 Å as a root mean square. A real crystal may well not switch by so long a route.", "A path with a barrier of over 300 meV per atom doesn't show that a field could reverse the crystal."]}, "run_times": {"this_property": ["The learned potential PET-OMat, screening of polarisation-switching paths (22 atoms, 4 paths): 24 s on 4 vCPUs (Intel Xeon).", "r²SCAN relaxation, 5 runs (22 atoms): from 8 s (36 k-points, 2 steps) to 27 s (36 k-points, 17 steps) on 16 vCPUs (AMD EPYC), summing to 77 s.", "r²SCAN single point (22 atoms, 120 k-points): 14 s on 16 vCPUs (AMD EPYC).", "r²SCAN single point with band energies, 3 runs (22 atoms, 36 k-points): from 12 s (bands at 38 k-points) to 16 s (bands at 124 k-points) on 16 vCPUs (AMD EPYC), summing to 42 s.", "r²SCAN single point with band energies (22 atoms, 36 k-points, bands at 20 k-points): 30 s on 4 vCPUs (AMD EPYC).", "r²SCAN single point with Berry-phase polarisation, 6 runs (22 atoms, 4×4×4 k-mesh): 36 to 52 s each on 16 vCPUs (AMD EPYC), summing to 4.0 min.", "r²SCAN single point with Berry-phase polarisation, 11 runs (22 atoms, 4×4×4 k-mesh): 38 to 58 s each on 4 vCPUs (AMD EPYC), summing to 8.6 min.", "r²SCAN single point with Berry-phase polarisation, stopped by an error, 2 runs (22 atoms, 4×4×4 k-mesh): 24 s each on 16 vCPUs (AMD EPYC).", "Together these used 2.5 vCPU-hours."]}}